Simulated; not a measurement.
{"formula": "CsEuF3", "space_group": "Pm-3m", "property": "magnetic ordering temperature, exchange couplings and magnons", "method": {"name": "r²SCAN+U (U = 5.4 eV on Eu) linear response, with a classical Monte Carlo", "program": "The DFT code and UppASD 6.0.2"}, "notes": ["These values belong to the calculated collinear order, which may well not be the real one, and another order would have others.", "The spins are turned slightly, with all the electrons free to relax, and the energy is mapped on E = −Σ J e·e over pairs of unit vectors, so a positive J favours parallel spins.", "The magnons are from linear spin-wave theory without anisotropy.", "The Curie–Weiss temperature is much rougher than an ordering temperature, and can have the wrong sign where couplings compete.", "A coupling's neighbours are the number of such pairs that an atom of its first site has, on average.", "The remaining notes are on the crystal's structure and ground state.", "r²SCAN can make the volume of a compound of divalent Eu 5% too small.", "r²SCAN can choose the wrong magnetic order in a metal."], "caution": "The crystal's structure or ground state is in some doubt; see the notes after the results.", "values": {"curie_temperature_K": 2.1, "mean_field_temperature_K": 2.9, "curie_weiss_temperature_K": 2.9, "model_keeps_the_order": true, "magnon_bandwidth_meV": 0.42, "spin_wave_stiffness_meV_Å2": 0.86, "exchange_stiffness_pJ_per_m": 0.02, "mean_spins_with_what_they_induce_μB": {"Eu": 7.0}, "chief_couplings": [{"pair": "Eu–Eu", "distance_Å": 4.78, "neighbours": 6, "J_meV": 0.12}]}, "measured": ["Measured: Curie-Weiss temperature -5 K."], "structure": {"cell": {"a": 4.778}, "sites": [["Cs", "1a", 0, 0, 0], ["Eu", "1b", 0.5, 0.5, 0.5], ["F", "3c", 0, 0.5, 0.5]], "relaxed_in": "r²SCAN", "starting_structure": "a calculated one from the Materials Project"}, "ground_state": {"method": "r²SCAN", "program": "dft", "energy_above_hull_meV_per_atom": 19, "magnetic_order": "ferromagnetic", "kind_of_order_is_decided_in_this_method": false}, "notes_on_the_results": {"notes": ["Europium's couplings are weak, so they can be sensitive to the PAW data, to the U, and to the orbitals on which that acts, which here are orthogonalised pseudo-atomic ones.", "In this calculation it is an insulator.", "All of one atom's couplings add up to: Eu +0.76 meV. The model fades them out between 7 and 14 Å, and each sum is of the faded ones, though the chief couplings are given whole.", "In the model this order is stable against every small turn, so no spiral, canting or other order lies lower.", "The response is on a k-mesh of 256 points, with a smearing of 0.05 eV.", "The remaining notes are on the crystal's structure and ground state.", "The magnetic order is undecided, since the lowest states are too close to rank with confidence.", "r²SCAN puts europium's filled 4f states too high, which often closes a gap, and then makes its magnetic order unreliable. In that functional the crystal's electrons nearly fill whole bands, so the real one may well be a semiconductor."]}, "run_times": {"this_property": ["r²SCAN+U single point (5 atoms, 128 k-points, spin-polarised, light settings): 7 s on 4 vCPUs (AMD EPYC).", "r²SCAN+U single point with exchange couplings (5 atoms, 256 k-points, spin-polarised): 4.8 min on 4 vCPUs (Intel Xeon).", "UppASD, classical Heisenberg Monte Carlo temperature scan with the model's ground state and spin waves (1 spin and 46 couplings per cell, supercells of some thousands of spins): 92 s on 2 vCPUs (AMD EPYC).", "Together these used 23 vCPU-minutes."]}}